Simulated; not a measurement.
{"formula": "BaNi2Cu", "space_group": "R3m", "property": "plasma frequency and Fermi velocity", "method": {"name": "r²SCAN", "program": "The DFT code and BoltzTraP2 26.3.1", "known_error": "In our tests on 28 metals, its plasma frequencies missed the measured ones by 13% in the median and were mostly too high, most of all in the magnets Fe and FeSn, at 1.7 and 2.6 times the measured."}, "notes": ["BoltzTraP2 interpolated the bands from 264 irreducible k-points. The sums over the Fermi surface are at 300 K, without spin–orbit coupling. The plasma frequency is Drude's, unscreened. All electrons are taken to have one mean free path λ, which isn't calculated. Correlations that make electrons heavier are left out.", "These are the figures of the magnetic order that is given, and can change much with that order."], "caution": "The crystal's structure or ground state is in some doubt; see the notes after the results.", "structure": {"cell": {"a": 4.133, "c": 16.121}, "sites": [["Ba", "3a", 0, 0, 0], ["Ni", "3a", 0, 0, 0.1816], ["Ni", "3a", 0, 0, 0.5046], ["Cu", "3a", 0, 0, 0.8162]], "relaxed_in": "r²SCAN", "starting_structure": "a calculated one from the Alexandria database"}, "values": {"plasma_frequency_eV": 4.28, "rms_fermi_velocity_1e5_m_per_s": 5.03, "resistivity_times_mean_free_path_1e-16_ohm_m2": 15.2, "lowest_plasma_frequency_eV": 2.42, "highest_plasma_frequency_eV": 4.96, "resistivity_times_mean_free_path_along_best_axis_1e-16_ohm_m2": 11.4, "resistivity_times_mean_free_path_along_worst_axis_1e-16_ohm_m2": 48.0, "spin_polarisation_of_current_percent": 44}, "ground_state": {"method": "r²SCAN", "program": "dft", "energy_above_hull_meV_per_atom": 29, "magnetic_order": "ferromagnetic", "kind_of_order_is_decided_in_this_method": false}, "notes_on_the_results": {"notes": ["The plasma frequency is 4.96 eV in the ab plane and 2.42 along c, with a root mean square of 4.28.", "The resistivity times λ is 11.4 × 10⁻¹⁶ Ω m² in the ab plane and 48.0 along c, with a harmonic mean of 15.2.", "The mean plasma frequency is 3.64 eV for the majority spin and 2.26 eV for the minority spin, which add in squares. In these sums the two spins have 0.23 and 0.32 states per eV and atom, with root-mean-square velocities of 6.61 and 3.48 × 10⁵ m/s. With one relaxation time, the current's spin polarisation is 44%, in favour of the majority spin.", "The remaining notes are on the crystal's structure and ground state.", "Another structure of this formula, one from Alexandria in space group R-3m, lies 11 meV per atom below the crystal.", "The magnetic order is undecided, since the lowest states are too close to rank with confidence. DFT often gives a metal weak moments that the real one lacks, so this one's may not be real."]}, "run_times": {"this_property": ["r²SCAN single point with band energies, 3 runs (4 atoms, 3,456 k-points, spin-polarised): from 26 s (bands at 133 k-points) to 32 s (bands at 320 k-points) on 16 vCPUs (AMD EPYC), summing to 88 s.", "BoltzTraP2, band interpolation and Boltzmann transport, 2 runs (4 atoms, 6 bands): 13 s (264 irreducible k-points) and 14 s (133 irreducible k-points) on 4 vCPUs (AMD EPYC).", "Together these used 25 vCPU-minutes."]}}